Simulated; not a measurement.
{"formula": "Tl2TeS3", "space_group": "Pnma", "property": "orbital make-up of the electronic states", "method": {"name": "r²SCAN+rVV10, with Löwdin's projections of the states", "program": "our DFT code", "known_error": "In our tests on 61 crystals, our DFT code and VASP agreed within 0.05 eV on a centre and 1 point on a share nine times in ten, but another choice of orbitals often changes a share by 10 to 60% of itself, and typically moves a centre by 0.1 eV, or by 0.3 for an early metal's d and 0.7 for a metal's p."}, "notes": ["Our DFT code projects the states on free atoms' orbitals, made orthogonal by Löwdin's method, and our own script averages over energy, so counts and shares are approximate.", "A shell's centre is the mean energy of the middle 80% of its filled states, over all its element's atoms, and its marks are the means around their 10% and 90% points. Its count includes its share of the bonds, so a formally empty shell has one too.", "Energies are from the valence-band top, and states are counted down to −17 eV. A shell may have gaps between its marks, so its centre is a mean and needn't be a level. Weight in a distant band can pull a mark far out, and the centre too.", "The shares of the highest filled and the lowest empty state are means over any states that are degenerate with them. Those within 0.3 eV can differ, since a flatter band nearby can outweigh that state.", "The rest of the states lies in shells that aren't named, such as most elements' outer s, or in no orbital, as between the atoms.", "These states are calculated without spin–orbit coupling, which would split Te 5p and Tl 6p.", "The remaining notes are on the crystal's structure and ground state.", "The gap in r²SCAN+rVV10 is typically 20 to 30% too narrow, by our tests.", "With spin–orbit coupling a gap in r²SCAN+rVV10 is usually too narrow, so it needn't be nearer the real one than the gap without."], "structure": {"cell": {"a": 8.087, "b": 13.494, "c": 5.981}, "sites": [["Tl", "8d", 0.1772, 0.079, 0.1879], ["Te", "4c", 0.3887, 0.25, 0.7431], ["S", "4c", 0.4242, 0.25, 0.3477], ["S", "8d", 0.0567, 0.1096, 0.6685]], "relaxed_in": "r²SCAN+rVV10", "starting_structure": "a measured one from the Crystallography Open Database"}, "values": {"filled_shells": {"Tl 6s": {"electrons_per_atom": 1.9, "centre_eV": -4.32, "lower_mark_eV": -6.0, "upper_mark_eV": -0.9}, "Tl 6p": {"electrons_per_atom": 1.0, "centre_eV": null, "lower_mark_eV": null, "upper_mark_eV": -1.2}, "Te 5s": {"electrons_per_atom": 1.8, "centre_eV": -12.02, "lower_mark_eV": -15.1, "upper_mark_eV": -5.0}, "Te 5p": {"electrons_per_atom": 3.2, "centre_eV": null, "lower_mark_eV": null, "upper_mark_eV": -2.4}, "S 3p": {"electrons_per_atom": 4.6, "centre_eV": -2.44, "lower_mark_eV": -5.8, "upper_mark_eV": -0.8}}, "shares_within_0.3_eV_of_the_valence_band_top_percent": {"S 3p": 69, "Tl 6s": 17, "Te 5s": 6, "Te 5p": 3, "Tl 6p": 3, "the rest": 3}, "shares_within_0.3_eV_of_the_conduction_band_bottom_percent": {"S 3p": 30, "Te 5p": 29, "Tl 6p": 23, "Te 5s": 4, "Tl 6s": 2, "the rest": 12}, "shares_of_the_highest_filled_state_percent": {"S 3p": 64, "Tl 6s": 21, "Te 5s": 6, "Tl 6p": 3, "Te 5p": 3, "the rest": 2}, "shares_of_the_lowest_empty_state_percent": {"Tl 6p": 31, "Te 5p": 29, "S 3p": 20, "Te 5s": 3, "Tl 6s": 2, "the rest": 14}}, "ground_state": {"method": "r²SCAN+rVV10", "program": "our DFT code", "energy_above_hull_meV_per_atom": 0, "magnetic_order": "none"}, "notes_on_the_results": {"notes": ["Part of Tl 6p lies far down, among the s bands, which pull its lower mark down to −13.4 eV, and can pull its centre too, which comes out at −4.60 eV, so neither is given as a value.", "Part of Te 5p lies far down, among the s bands, which pull its lower mark down to −12.2 eV, and can pull its centre too, which comes out at −5.20 eV, so neither is given as a value."]}, "run_times": {"this_property": ["Our DFT code, r²SCAN+rVV10 single point with density of states (24 atoms, 45 k-points, 350-point k-mesh for the density of states): 62 s on 16 vCPUs (AMD EPYC)."]}}